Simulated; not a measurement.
{"series": "A free film of antipolar orthorhombic (Pbca) HfO2 with (211) faces, at its crystal's own lattice, bare", "what_changes": "the thickness", "about": "These values are gathered from the members' own records, and the series may have further members that aren't given here. A pair of members is compared in the methods that have both. The methods disagree on it if two put it in opposite orders, each by more than any stated margin, and it's otherwise too close to tell if one is within that margin. Signs are counted likewise. A percentage is null where the mean size is within the margin. Agreement between methods doesn't show that they're right.", "quantities": [{"quantity": "the mean surface energy of its two faces, in J/m²", "methods_and_checks": ["Single points, in VASP unless another code is named, on r²SCAN+rVV10 structures that the learned potential PET-MAD searched, at 0 K with static nuclei. One-shot HSE06 is HSE06's energy and levels on r²SCAN+rVV10's orbitals, without self-consistency. r²SCAN+rVV10's bare surface energies, as means over Wulff shapes, against 17 measured on oxides, nearly all by calorimetry on powders: 28% off on average (our mark is 25%), and 7 are too large in size; the changes between them are 79% off (mark 50%), and 37 of 49 go the right way. This missed our marks. The measurements disagree too: monoclinic ZrO2 has 3.45 J/m² by its heat of solution (Radha et al., 2009), and 1.93 by that of adsorbing water (Drazin and Castro, 2015). r²SCAN+rVV10's shifts of the outer atoms, against 18 from diffraction on TiO2, Al2O3, MgO and ZnO: 64% off on average (our mark is 40%), and 12 are too large in size; 16 of 18 have the right sign. This missed our marks. A search with twice the effort, from another seed, found a lower form, by over 0.02 J/m², in 0 of 40 bare films that keep their phase. The largest gain was 0.00 J/m², or 0% of their mean surface energy. The records give the forms so found, but a film with no such start may have missed as much."], "members": [{"member": "2 layers", "note": "A film that we count as having left this phase is 0.06 J/m² lower in r²SCAN+rVV10.", "r²SCAN+rVV10": 1.621, "r²SCAN": 1.375, "PBEsol": 1.296, "LDA": 1.544, "one-shot HSE06": 1.24}, {"member": "3 layers", "r²SCAN+rVV10": 1.64, "r²SCAN": 1.382, "PBEsol": 1.303, "LDA": 1.553, "one-shot HSE06": 1.246}, {"member": "4 layers", "r²SCAN+rVV10": 1.638, "r²SCAN": 1.377, "PBEsol": 1.298, "LDA": 1.549, "one-shot HSE06": 1.239}, {"member": "5 layers", "r²SCAN+rVV10": 1.639, "r²SCAN": 1.377, "PBEsol": 1.298, "LDA": 1.548, "one-shot HSE06": 1.238}], "agreement": {"margin": 0.02, "all methods": {"on_each_member's_sign": {"agree": 4, "disagree": 0}, "on_each_pair's_order": {"agree": 0, "disagree": 0, "too_close_to_tell": 6}}, "r²SCAN against r²SCAN+rVV10": {"on_each_member's_sign": {"agree": 4, "disagree": 0}, "on_each_pair's_order": {"agree": 0, "disagree": 0, "too_close_to_tell": 6}, "mean_difference": -0.257, "mean_absolute_difference_as_percent_of_the_mean_size": 15.7, "mean_absolute_difference_in_changes_between_members_as_percent_of_their_mean_size": null}, "PBEsol against r²SCAN+rVV10": {"on_each_member's_sign": {"agree": 4, "disagree": 0}, "on_each_pair's_order": {"agree": 0, "disagree": 0, "too_close_to_tell": 6}, "mean_difference": -0.336, "mean_absolute_difference_as_percent_of_the_mean_size": 20.5, "mean_absolute_difference_in_changes_between_members_as_percent_of_their_mean_size": null}, "LDA against r²SCAN+rVV10": {"on_each_member's_sign": {"agree": 4, "disagree": 0}, "on_each_pair's_order": {"agree": 0, "disagree": 0, "too_close_to_tell": 6}, "mean_difference": -0.086, "mean_absolute_difference_as_percent_of_the_mean_size": 5.3, "mean_absolute_difference_in_changes_between_members_as_percent_of_their_mean_size": null}, "one-shot HSE06 against r²SCAN+rVV10": {"on_each_member's_sign": {"agree": 4, "disagree": 0}, "on_each_pair's_order": {"agree": 0, "disagree": 0, "too_close_to_tell": 6}, "mean_difference": -0.394, "mean_absolute_difference_as_percent_of_the_mean_size": 24.1, "mean_absolute_difference_in_changes_between_members_as_percent_of_their_mean_size": null}}}, {"quantity": "the film's energy over the compound's usual crystal, in meV per cation", "methods_and_checks": ["Single points, in VASP unless another code is named, on r²SCAN+rVV10 structures that the learned potential PET-MAD searched, at 0 K with static nuclei. One-shot HSE06 is HSE06's energy and levels on r²SCAN+rVV10's orbitals, without self-consistency. r²SCAN+rVV10's bare surface energies, as means over Wulff shapes, against 17 measured on oxides, nearly all by calorimetry on powders: 28% off on average (our mark is 25%), and 7 are too large in size; the changes between them are 79% off (mark 50%), and 37 of 49 go the right way. This missed our marks. The measurements disagree too: monoclinic ZrO2 has 3.45 J/m² by its heat of solution (Radha et al., 2009), and 1.93 by that of adsorbing water (Drazin and Castro, 2015). r²SCAN+rVV10's shifts of the outer atoms, against 18 from diffraction on TiO2, Al2O3, MgO and ZnO: 64% off on average (our mark is 40%), and 12 are too large in size; 16 of 18 have the right sign. This missed our marks. A search with twice the effort, from another seed, found a lower form, by over 0.02 J/m², in 0 of 40 bare films that keep their phase. The largest gain was 0.00 J/m², or 0% of their mean surface energy. The records give the forms so found, but a film with no such start may have missed as much."], "members": [{"member": "2 layers", "note": "A film that we count as having left this phase is 0.06 J/m² lower in r²SCAN+rVV10.", "r²SCAN+rVV10": 1155.6, "r²SCAN": 1003.9, "PBEsol": 946.7, "LDA": 1106.3, "one-shot HSE06": 922.3}, {"member": "3 layers", "r²SCAN+rVV10": 787.0, "r²SCAN": 687.3, "PBEsol": 648.4, "LDA": 751.5, "one-shot HSE06": 636.8}, {"member": "4 layers", "r²SCAN+rVV10": 595.7, "r²SCAN": 524.6, "PBEsol": 495.4, "LDA": 569.6, "one-shot HSE06": 489.3}, {"member": "5 layers", "r²SCAN+rVV10": 481.6, "r²SCAN": 428.4, "PBEsol": 404.7, "LDA": 461.1, "one-shot HSE06": 402.7}], "agreement": {"margin": 3.0, "all methods": {"on_each_member's_sign": {"agree": 4, "disagree": 0}, "on_each_pair's_order": {"agree": 6, "disagree": 0}}, "r²SCAN against r²SCAN+rVV10": {"on_each_member's_sign": {"agree": 4, "disagree": 0}, "on_each_pair's_order": {"agree": 6, "disagree": 0}, "mean_difference": -93.9, "mean_absolute_difference_as_percent_of_the_mean_size": 12.4, "mean_absolute_difference_in_changes_between_members_as_percent_of_their_mean_size": 14.6}, "PBEsol against r²SCAN+rVV10": {"on_each_member's_sign": {"agree": 4, "disagree": 0}, "on_each_pair's_order": {"agree": 6, "disagree": 0}, "mean_difference": -131.0, "mean_absolute_difference_as_percent_of_the_mean_size": 17.4, "mean_absolute_difference_in_changes_between_members_as_percent_of_their_mean_size": 19.6}, "LDA against r²SCAN+rVV10": {"on_each_member's_sign": {"agree": 4, "disagree": 0}, "on_each_pair's_order": {"agree": 6, "disagree": 0}, "mean_difference": -32.8, "mean_absolute_difference_as_percent_of_the_mean_size": 4.4, "mean_absolute_difference_in_changes_between_members_as_percent_of_their_mean_size": 4.3}, "one-shot HSE06 against r²SCAN+rVV10": {"on_each_member's_sign": {"agree": 4, "disagree": 0}, "on_each_pair's_order": {"agree": 6, "disagree": 0}, "mean_difference": -142.0, "mean_absolute_difference_as_percent_of_the_mean_size": 18.8, "mean_absolute_difference_in_changes_between_members_as_percent_of_their_mean_size": 22.9}}}, {"quantity": "the film's gap, in eV", "methods_and_checks": ["Single points, in VASP unless another code is named, on r²SCAN+rVV10 structures that the learned potential PET-MAD searched, at 0 K with static nuclei. One-shot HSE06 is HSE06's energy and levels on r²SCAN+rVV10's orbitals, without self-consistency. The crystals' ionisation energies in HSE06, one-shot or self-consistent, against 9 from photoemission on oxides and GaN: 7% off on average (our mark is 10%), and 3 are too large in size; the changes between them are 71% off (mark 50%), and 24 of 27 go the right way. This missed our marks. A search with twice the effort, from another seed, found a lower form, by over 0.02 J/m², in 0 of 40 bare films that keep their phase. The largest gain was 0.00 J/m², or 0% of their mean surface energy. The records give the forms so found, but a film with no such start may have missed as much. One-shot gaps are wider than self-consistent ones by 10% in TiO2, 32% in CeO2, and within 5% of them in our other compounds that had both."], "members": [{"member": "2 layers", "note": "A film that we count as having left this phase is 0.06 J/m² lower in r²SCAN+rVV10.", "r²SCAN+rVV10": 4.31, "one-shot HSE06": 5.52}, {"member": "3 layers", "r²SCAN+rVV10": 4.24, "one-shot HSE06": 5.46}, {"member": "4 layers", "r²SCAN+rVV10": 4.34, "one-shot HSE06": 5.57}, {"member": "5 layers", "r²SCAN+rVV10": 4.32, "one-shot HSE06": 5.55}], "agreement": {"margin": 0.05, "one-shot HSE06 against r²SCAN+rVV10": {"on_each_member's_sign": {"agree": 4, "disagree": 0}, "on_each_pair's_order": {"agree": 3, "disagree": 0, "too_close_to_tell": 3}, "mean_difference": 1.22, "mean_absolute_difference_as_percent_of_the_mean_size": 28.4, "mean_absolute_difference_in_changes_between_members_as_percent_of_their_mean_size": 22.6}}}, {"quantity": "the crystal's ionisation energy through the film's faces, as their mean, in eV", "methods_and_checks": ["Single points, in VASP unless another code is named, on r²SCAN+rVV10 structures that the learned potential PET-MAD searched, at 0 K with static nuclei. One-shot HSE06 is HSE06's energy and levels on r²SCAN+rVV10's orbitals, without self-consistency. The crystals' ionisation energies in HSE06, one-shot or self-consistent, against 9 from photoemission on oxides and GaN: 7% off on average (our mark is 10%), and 3 are too large in size; the changes between them are 71% off (mark 50%), and 24 of 27 go the right way. This missed our marks. A search with twice the effort, from another seed, found a lower form, by over 0.02 J/m², in 0 of 40 bare films that keep their phase. The largest gain was 0.00 J/m², or 0% of their mean surface energy. The records give the forms so found, but a film with no such start may have missed as much. One-shot gaps are wider than self-consistent ones by 10% in TiO2, 32% in CeO2, and within 5% of them in our other compounds that had both."], "members": [{"member": "2 layers", "note": "A film that we count as having left this phase is 0.06 J/m² lower in r²SCAN+rVV10.", "r²SCAN+rVV10": 7.47, "one-shot HSE06": 8.23}, {"member": "3 layers", "r²SCAN+rVV10": 7.6, "one-shot HSE06": 8.35}, {"member": "4 layers", "r²SCAN+rVV10": 7.6, "one-shot HSE06": 8.36}, {"member": "5 layers", "r²SCAN+rVV10": 7.6, "one-shot HSE06": 8.36}], "agreement": {"margin": 0.05, "one-shot HSE06 against r²SCAN+rVV10": {"on_each_member's_sign": {"agree": 4, "disagree": 0}, "on_each_pair's_order": {"agree": 3, "disagree": 0, "too_close_to_tell": 3}, "mean_difference": 0.758, "mean_absolute_difference_as_percent_of_the_mean_size": 10.0, "mean_absolute_difference_in_changes_between_members_as_percent_of_their_mean_size": 7.7}}}, {"quantity": "the mean surface stress, in N/m", "methods_and_checks": ["Single points, in VASP unless another code is named, on r²SCAN+rVV10 structures that the learned potential PET-MAD searched, at 0 K with static nuclei. One-shot HSE06 is HSE06's energy and levels on r²SCAN+rVV10's orbitals, without self-consistency. It hasn't been checked against measurements. A search with twice the effort, from another seed, found a lower form, by over 0.02 J/m², in 0 of 40 bare films that keep their phase. The largest gain was 0.00 J/m², or 0% of their mean surface energy. The records give the forms so found, but a film with no such start may have missed as much."], "members": [{"member": "2 layers", "note": "A film that we count as having left this phase is 0.06 J/m² lower in r²SCAN+rVV10.", "r²SCAN+rVV10": 3.98}, {"member": "3 layers", "r²SCAN+rVV10": 3.99}, {"member": "4 layers", "r²SCAN+rVV10": 4.03}, {"member": "5 layers", "r²SCAN+rVV10": 4.0}]}]}